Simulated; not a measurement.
{"formula": "Ga7AlSb8", "space_group": "F-43m", "property": "point defect", "of": {"defect": "Sb vacancy", "site": ["Sb", "16e", 0.3746, 0.3746, 0.3746]}, "method": {"name": "HSE06 supercell at one k-point, with the atoms relaxed from where r²SCAN+rVV10 left them after a search in PBEsol, and corrected for its size, with r²SCAN+rVV10's changes of energy in a larger supercell of 128 atoms", "program": "VASP 6.6.1, with our DFT code for the band gap and the permittivities, and pydefect 0.10.1 for the correction", "known_error": "Seven anion vacancies' levels were 0.5 eV from measured ones on average; those tests had no larger supercell and no relaxation in the hybrid."}, "notes": ["The remaining notes are on the crystal's structure and ground state.", "Without spin–orbit coupling, a narrow gap in r²SCAN+rVV10 of a compound of Sb, Te, Hg or Tl can be too wide as well as too narrow.", "With spin–orbit coupling a gap in r²SCAN+rVV10 is usually too narrow, so it needn't be nearer the real one than the gap without."], "caution": "Some of these results are doubtful; see the notes after them.", "structure": {"cell": {"a": 12.222}, "sites": [["Ga", "4a", 0, 0, 0], ["Ga", "24g", 0.0002, 0.25, 0.25], ["Al", "4b", 0.5, 0.5, 0.5], ["Sb", "16e", 0.3746, 0.3746, 0.3746], ["Sb", "16e", 0.875, 0.875, 0.875]], "relaxed_in": "r²SCAN+rVV10", "starting_structure": "an ordered model of a disordered alloy, made by putting other elements into a structure from the Materials Project or the Crystallography Open Database and relaxing it with the learned potential PET-OMat"}, "values": {"host_band_gap_eV": 0.93, "stable_charges": [1, -1, -3], "further_charges_may_be_stable": true, "transition_levels": [{"charges": "+1/-1", "above_valence_band_eV": 0.5, "below_conduction_band_eV": 0.42}, {"charges": "-1/-3", "above_valence_band_eV": 0.55, "below_conduction_band_eV": 0.38}]}, "ground_state": {"method": "r²SCAN+rVV10", "program": "our DFT code", "energy_above_hull_meV_per_atom": 1, "magnetic_order": "none"}, "notes_on_the_results": {"notes": ["Charges from +3 to −3 were calculated, in a supercell of 64 atoms whose images lie 12.2 Å apart. There, at one mean-value k-point, away from Γ, VASP relaxed 26 defect structures with PBEsol, and then, with r²SCAN+rVV10, the best at each charge that the defect held. A relaxation stops, often at its first step in the second functional, once it is predicted to gain under 4 meV more in the first or 8 meV in the second, and that gain is counted. One that runs out of steps may have up to 50 meV left. The size correction (after Kumagai and Oba) uses a static permittivity of 15.6. Each of two sites of Sb had its own search through the charges. The numbers here are for the site Sb1, on which the defect costs least in r²SCAN+rVV10, to within 0.1 eV, in mid-gap.", "VASP then relaxed the perfect cell and four of the defect's structures in HSE06, on the same lattice but without dispersion forces. The perfect cell's atoms hardly moved. The valence-band top is the perfect cell's highest level, moved by r²SCAN's step from its k-point to the true top, and the gap of 0.9 eV is HSE06's by our DFT code. These values leave out spin–orbit coupling, which narrows the ground state's gap by 0.21 eV.", "With r²SCAN+rVV10, VASP also relaxed the states that are stable or nearly so in a larger supercell, of 128 atoms whose images lie 17.3 Å apart, and corrected them likewise. That changed their energies by +0.08 eV at +1, +0.18 eV at −1, +0.20 eV at −2 and +0.18 eV at −3. HSE06 wasn't run in that cell, and its energies at those charges are given the same changes.", "As the Fermi level rises through the gap, the defect's charge goes from +1 to −1, then −3. (+1/−1) lies 0.50 eV above the valence-band top and 0.42 eV below the conduction-band bottom. It takes more than one electron at once (negative U), and there the charge 0 lies 0.42 eV higher by a hydrogen-like estimate. (−1/−3) lies 0.55 eV above the valence-band top and 0.38 eV below the conduction-band bottom. It takes more than one electron at once (negative U), and there the charge −2 lies 0.15 eV higher.", "Counting from the valence-band top, the study from r²SCAN+rVV10's energies, in the same gap, has (+1/−2) at 0.35 eV; (−2/−3) at 0.42 eV.", "At a charge of +1, its 3 nearest Ga (at first 2.64 Å away) move by up to 0.5 Å outwards and 0.6 Å inwards, and its nearest Al (at first 2.65 Å away) moves about 0.4 Å inwards. At a charge of −1, one Al atom nearby moves 1.3 Å towards the site, and then has 3 Ga at 2.70 to 3.28 Å and 3 Sb at 2.90 to 3.12 Å. At a charge of −3, one Al atom nearby moves 2.8 Å, into the empty site, and then has 3 Ga at 2.50 Å.", "The defect's own relaxation in HSE06 gained 0.13 eV at +1, 0.12 eV at −1, 0.03 eV at −2 and 0.16 eV at −3.", "The following capture's numbers are only for information, and aren't settled, since one of its two states isn't counted as stable. At a charge of −2 the defect can capture an electron from the conduction-band bottom, which frees 0.53 eV. The atoms then move, by 7.0 amu^½ Å in mass-weighted distance, and give 0.32 eV to phonons, so the emission peaks at 0.21 eV. Of that relaxation, 0.05 eV is the correction for the cell's size, mostly for the ions' polarisation beyond it. The motion and its forces are only those within the cell. By the forces that set off that motion, the phonons' mean energy is 15 meV, and so the Huang–Rhys factor is 22. That makes the band 0.16 eV wide at half its height in the cold, and 0.31 eV at 300 K. The two states' parabolas cross 0.03 eV up, which is the classical barrier to capture without light. Any error in HSE06's gap passes into these energies. This capture is at the level (−2/−3), 0.40 eV above the valence-band top and 0.53 eV below the conduction-band bottom. That isn't among the levels above, since the state at a charge of −2 misses being stable by 0.15 eV where it comes nearest. In that state, with one unpaired electron and 53% of the atoms' spin on two Ga and four Sb, one Al atom nearby moves 1.8 Å towards the site, and then has 3 Ga at 2.63 to 2.69 Å.", "The levels on the other site are only for information, and are from r²SCAN+rVV10's energies in the first supercell, counted from HSE06's valence-band top. On Sb2 it costs 0.44 eV more in mid-gap, and has (+1/0) shallow, under 0.01 eV from the conduction-band bottom by a hydrogen-like model. Another site is within 0.1 eV of the cheapest somewhere in the gap, and its donor, acceptor and deepest levels may differ from the reported site's by over 0.25 eV, so the real crystal may have both sites' levels.", "At a charge of −3 it has in effect become Al on Sb's site beside a vacancy of Al. No barrier to that change was calculated, so a plain vacancy may persist, with other levels. Only the nearest neighbours are listed, so longer bonds may be left out. An element's sites are numbered in the order in which the structure lists them."]}, "run_times": {"this_property": ["Our DFT code, r²SCAN single point, 2 runs (16 atoms): 11 s (3×3×3 k-mesh) and 19 s (5×5×5 k-mesh) on 4 vCPUs (AMD EPYC).", "Our DFT code, r²SCAN single point with band energies (16 atoms, 4×4×4 k-mesh, bands at 32 k-points): 13 s on 16 vCPUs (AMD EPYC).", "Our DFT code, r²SCAN single point with band energies, 3 runs (16 atoms, 4×4×4 k-mesh): from 15 s (bands at 4 k-points) to 25 s (bands at 11 k-points) on 4 vCPUs (AMD EPYC), summing to 61 s.", "Our DFT code, HSE06 single point with band energies (16 atoms, 4×4×4 k-mesh, bands at 1 k-point): 1.8 min on 16 vCPUs (AMD EPYC).", "Our DFT code, r²SCAN DFPT Γ-point phonons, permittivity and Born charges with their ground state (16 atoms, 5×5×5 k-mesh, further k-points of its own for the field's response): 2.7 min on 16 vCPUs (AMD EPYC).", "pydefect, finite-size charge corrections, 37 runs: 1 to 3 s each on 4 vCPUs, summing to 78 s.", "Its runs, timed or not, include those on the perfect crystal, and the semilocal search for the defect's structures."]}}